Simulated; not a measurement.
{"property": "capture of carriers at a defect's level", "host": "tetragonal SrTiO₃", "formula": "SrTiO3", "space_group": "I4/mcm", "defect": "Os on a site of Ti", "symbol": "Os_Ti", "level": "(0/-1)", "series": ["Capture at the levels of Os_Ti in tetragonal SrTiO₃", "Capture at the (0/-1) level of Os_Ti in tetragonal SrTiO₃, alone and with a neighbouring defect", "Capture at the (0/-1) level of defects on a site of Ti in tetragonal SrTiO₃", "Capture at the (0/-1) level of Os on a cation's site, in several hosts"], "method": "Every value is calculated by DFT, and not measured, in our plane-wave PAW DFT code. Each is under its method's name: the screened hybrid HSE06; DD-r²SCAN, which is r²SCAN with a share of 1/ε∞ = 0.177 of unscreened exact exchange; the middle-range hybrid HISS; or plain r²SCAN, whose gap is too narrow. The cell has 130 sites, on r²SCAN's lattice, with one mean-value k-point and smooth cutoffs centred on 510 eV (HSE06 and HISS) and 540 eV (DD-r²SCAN and r²SCAN). Each charge's start came from a search of many sites, shapes and spins in r²SCAN and HSE06. HSE06 relaxed those starts. To find two states that a downhill path joins, one charge's structure is then given the other charge and relaxed. Each method relaxed both states at those spins, and followed each along the line through the minima, with closed shells kept unpolarised. Lower electronic states were searched for at both minima's structures, and not at the other points. The points take a looser SCF tolerance than the default, which moved a test's energy by under 0.2 meV. Where the carrier leaves its orbital on the defect, the difference of the two curves is extended as a straight line. Levels have Kumagai and Oba's correction (Phys. Rev. B 89, 195205), and count from that method's own band edges. The ions beyond the cell are added, as a second vibration that a point charge displaces, to the relaxation energies, Huang–Rhys factors, light, barriers and cross-sections. Cross-sections follow Alkauskas, Yan and Van de Walle (Phys. Rev. B 90, 075202), on each method's anharmonic curves. All take HSE06's electron–phonon coupling with the bands within 26 meV of the edge, uncorrected for the cell's charge, and a point charge's Sommerfeld factor at HSE06's harmonic mean mass. That analysis is by our own code. There is no spin–orbit coupling, dispersion term, vibrational entropy or narrowing of the gap by vibrations.", "lab_check": {"result": "This kind missed most of the marks that were set before it was compared with measurements. Only its levels passed. The figures are HSE06's, mostly for Si, Ge and GaN, and no gate oxide or silicon nitride was checked.", "levels": "Passed in HSE06 and DD-r²SCAN, and missed in the other two. 55 of 57 were found, and missed by 0.13 eV on average (10% of the gap), and by up to 0.67. DD-r²SCAN's missed by 0.13, HISS's by 0.18 and r²SCAN's by 0.28. Differences within a host missed by 0.14 eV, which is 90% of their mean size, though those over 0.2 eV had the right sign in 93% of pairs. The only three in oxides (Ga₂O₃ and ZnO) were all about 0.4 eV too shallow (34 to 71% of their depth). HSE06's gaps of GaN and AlN are 8% too narrow, and the other hybrids' 5 to 16% too wide. Oxides' gaps may be further off.", "relaxation_energies": "Missed. 20 were too large by 0.17 eV on average (53% of the measured mean), as an offset and not a factor, and the other hybrids' were larger still. In GaN about 0.07 eV of that comes from how the measured ones are defined. Changes within a host were good to 28%, and those over 0.1 eV had the right sign in 96% of pairs. Ten phonon energies were 37% too low, largely as they leave out the ions beyond the cell.", "light": "Missed. All 16 energies were too low, by 0.45 eV on average (17%; DD-r²SCAN's missed by 12% and HISS's by 11%) and by up to 1.3 in ZnO, though changes over 0.2 eV within a host all had the right sign. Ten widths in GaN were within 11% on average, but their order was unreliable.", "cross_sections": "Missed badly. 30 of 44 got a value. The 16 that release under three times their relaxation energy were off by a median factor of 10, and by up to 10⁵. The other 14 were off by a median factor of about 6,000, and by up to 10¹⁰ or more, nearly all too low, as were all 7 at attractive centres.", "barriers": "Missed. The cross-sections' own had a value for only 11, which missed by 0.02 eV on average, or as much as their size. Of the 16 classical barriers on the curves, 8 were under 0.1 eV, and the rest were 0.12 to 2.3 eV. So a high barrier or a small cross-section here doesn't show that the real capture is slow."}, "known_error": "A random sample, of 69 levels of 25 defects, was repeated in HSE06 in a cell about twice as large, at one k-point. In gaps over 2 eV the levels moved by 0.3% of the gap on average, the relaxation energies by 1.5% of their mean and the barriers by 5% of theirs. In narrower gaps those were 1.3%, 7% and 27%, the last mostly in a few cases. Cross-sections typically moved under twofold, but at worst by over 10⁵ (in Ge). By the later, fuller set of those repeats, about one in nine distances between the minima, and one in seven Huang–Rhys factors, moved by 10% or more. Searching 26 crossings in all coordinates changed their barriers by about 20% of their mean, and lowered 5 by over 0.1 eV. In a small cell, VASP's HSE06 repeated 172 sums of the two relaxation energies to 0.3% of their mean in the wider gaps, and to 0.5% in the narrower. In one more it ended in another electronic state, and was 55% higher. A barrier that rests on an extended curve is rough. Searching 47 defects again, with three times the random moves, found a state that was over 0.1 eV lower at 5 of their 154 stable charges (3%), all in oxides.", "definitions": "Q is the mass-weighted distance along the straight line from the higher charge's minimum (x = 0) to the lower's (x = 1). A charge's relaxation energy is its energy at the other's structure above its own minimum. Its phonon energy is from the cell's curvature along Q about that minimum, and its Huang–Rhys factor counts the phonons in its relaxation. A barrier on the curves is the least classical energy at which the two states meet, with the carrier at its band's edge. Tunnelling or a crossing off the line can make a real activation energy far lower, and a repulsive centre's field adds to it. Marcus's is (released − λ)²/4λ, for the mean relaxation energy λ, where the two are within twofold. A capture is inverted if it releases more than the final charge's relaxation energy. Light's energies are vertical ones, between the level and that band's edge. They're given where they lie in the gap and both charges keep the carrier on the defect, and don't show that it glows. A width is at half height, for a Gaussian. It takes one vibration along the line for all those in the cell, and so is narrower than they would give wherever soft and stiff ones both take part. A cross-section is for direct capture by many phonons alone, into one final structure, and is the coefficient over √(3kT/m), with the density-of-states mass. It leaves out capture through excited or hydrogen-like states, other vibrations, Auger capture and light, so a real one can be far larger. The carrier is taken to be in its band, though many oxides trap holes by themselves. A host's atom between the sites, with an empty site beside it, has sometimes just swung aside by about 1 Å, with its bonds whole. A small v is a vacancy.", "notes_with_values_in_HSE06_unless_they_name_another_method": ["This host has a very soft polar vibration, so its values depend more than most on the cell and the lattice.", "Some of these results are doubtful; see the notes after them."], "band_gap_eV": {"HSE06": 3.35, "DD-r²SCAN": 3.75, "HISS": 4.06, "r²SCAN": 2.3}, "level_above_valence_band_eV": {"HSE06": 2.87, "DD-r²SCAN": 3.11, "HISS": 3.45, "r²SCAN": 2.07}, "distance_between_the_minima_u½Å": {"HSE06": 1.47, "DD-r²SCAN": 1.49, "HISS": 1.74, "r²SCAN": 1.37}, "longest_move_of_an_atom_Å": {"HSE06": 0.08, "DD-r²SCAN": 0.07, "HISS": 0.08, "r²SCAN": 0.06}, "part_of_each_relaxation_energy_from_ions_beyond_the_cell_eV": 0.31, "states": [{"charge": 0, "net_spin_μB": 2, "structure_in_HSE06": "One Os lies on a 6-fold site of Ti, with 6 O at 1.93 to 2.01 Å.", "relaxation_energy_eV": {"HSE06": 0.72, "DD-r²SCAN": 0.72, "HISS": 0.85, "r²SCAN": 0.54}, "phonon_energy_meV": {"HSE06": 40, "DD-r²SCAN": 40, "HISS": 38, "r²SCAN": 33}, "Huang_Rhys_factor": {"HSE06": 14.0, "DD-r²SCAN": 14.0, "HISS": 17.0, "r²SCAN": 11.0}}, {"charge": -1, "net_spin_μB": 1, "structure_in_HSE06": "One Os lies on a 6-fold site of Ti, with 6 O at 2.00 to 2.03 Å.", "relaxation_energy_eV": {"HSE06": 0.7, "DD-r²SCAN": 0.7, "HISS": 0.82, "r²SCAN": 0.53}, "phonon_energy_meV": {"HSE06": 41, "DD-r²SCAN": 40, "HISS": 39, "r²SCAN": 33}, "Huang_Rhys_factor": {"HSE06": 13.0, "DD-r²SCAN": 13.0, "HISS": 16.0, "r²SCAN": 9.9}}], "electron_capture": {"reaction": "Os_Ti(0) + e⁻ → Os_Ti(-1)", "centre": "neutral", "energy_released_eV": {"HSE06": 0.48, "DD-r²SCAN": 0.64, "HISS": 0.61, "r²SCAN": 0.23}, "barrier_on_the_curves_eV": {"HSE06": 0.02, "DD-r²SCAN": 0.0, "HISS": 0.01, "r²SCAN": 0.05}, "Marcus's_barrier_eV": {"HSE06": 0.02, "DD-r²SCAN": 0.0, "HISS": 0.02, "r²SCAN": 0.04}, "absorbed_light_that_frees_the_carrier_eV": {"HSE06": 1.21, "DD-r²SCAN": 1.36, "HISS": 1.45, "r²SCAN": 0.77}, "doubts_on_the_cross_section": "The coupling was taken at a minimum beyond the stretch over which the curves follow one orbital, so it may be another orbital's. The coupling is that of one of several orbitals of nearly the same energy, so the carrier's own may differ.", "direct_multiphonon_cross_section_at_300_K_cm²": {"HSE06": 4.8e-15, "DD-r²SCAN": 9e-15, "HISS": 7.1e-15, "r²SCAN": 2.1e-15}, "its_range_among_the_hybrids_in_decades": 0.3, "in_HSE06": {"coupling_eV_per_u½Å": 0.043, "coupling_taken_at": "Os_Ti(-1)", "Sommerfeld_factor_at_300_K": 1.0, "coefficient_at_300_K_cm³_per_s": 5.5e-08, "cross_section_cm²": {"150 K": 7.2e-15, "450 K": 3.7e-15}, "its_activation_energy_near_300_K_eV": -0.02}}, "hole_capture": {"reaction": "Os_Ti(-1) + h⁺ → Os_Ti(0)", "centre": "attractive", "energy_released_eV": {"HSE06": 2.87, "DD-r²SCAN": 3.11, "HISS": 3.45, "r²SCAN": 2.07}, "barrier_rests_on_an_extended_curve_in": "HSE06, DD-r²SCAN, HISS and r²SCAN", "Marcus's_barrier_eV": {"HSE06": 1.63, "DD-r²SCAN": 2.04, "HISS": 2.06, "r²SCAN": 1.1}, "emitted_light_eV": {"HSE06": 2.15, "DD-r²SCAN": 2.39, "HISS": 2.61, "r²SCAN": 1.53}, "its_width_at_0_K_eV": {"HISS": 0.51}, "doubts_on_the_cross_section": "In HSE06 the capture releases over three times its relaxation energy, where one vibration gives far too little, and other routes usually take over. An attractive centre often captures much faster through its hydrogen-like states.", "direct_multiphonon_cross_section_at_300_K_cm²": {"HSE06": "under 1e-24", "DD-r²SCAN": "under 1e-24", "HISS": "under 1e-24", "r²SCAN": 4e-22}, "in_HSE06": {"coupling_eV_per_u½Å": 0.016, "coupling_taken_at": "Os_Ti(0)", "Sommerfeld_factor_at_300_K": 1.3}}, "agreement_between_methods": {"the_level_lies": {"in the gap's upper half": "HSE06, DD-r²SCAN, HISS and r²SCAN"}, "the_lower_barrier_on_the_curves_is": {"the electron's": "HSE06, DD-r²SCAN, HISS and r²SCAN"}, "the_electron's_capture_is": {"not inverted": "HSE06, DD-r²SCAN, HISS and r²SCAN"}, "the_hole's_capture_is": {"inverted": "HSE06, DD-r²SCAN, HISS and r²SCAN"}, "range_of_λ_among_the_hybrids_as_percent_of_its_mean": 17}, "atoms_in_HSE06": {"orbital_that_takes_the_carrier": "By Löwdin's projections at x = 0.5 and one k-point, which can make like atoms differ, it has 58% on Os1 (mostly d) and 5% on O1 (mostly p), and 2% on the half of the atoms that is furthest from the defect.", "bonds_and_near_distances_that_change_most_Å_from_0_to_-1": ["Ti3–O1 2.037 → 1.905", "Ti2–O2 1.996 → 1.886", "Ti3–O7 1.871 → 1.955", "Ti1–O3 1.919 → 1.842", "Ti1–O8 1.926 → 2.000", "Ti2–O9 1.917 → 1.987"], "columns": "atom | place at x = 0, in Å from the defect's middle | move to x = 1, in Å | moments at x = 0 and 1, in μB | Bader charges likewise", "nearest_atoms": ["Os1 | 0.00 0.00 0.00 | 0.01 0.00 0.00 | 1.36 0.75 | 2.11 1.82", "O1 | 1.29 -1.44 -0.04 | 0.07 -0.03 -0.02 | 0.16 0.05 | -1.28 -1.29", "O2 | -1.31 1.43 0.06 | -0.03 0.04 0.01 | 0.14 0.05 | -1.28 -1.29", "O3 | 1.48 1.34 0.04 | 0.02 0.04 -0.01 | 0.04 0.01 | -1.29 -1.27", "O4 | -0.01 0.07 -2.00 | 0.00 0.01 0.00 | 0.05 0.05 | -1.29 -1.30", "O5 | -1.49 -1.34 -0.04 | 0.01 -0.04 0.00 | 0.04 0.01 | -1.28 -1.27", "O6 | 0.00 -0.06 2.01 | 0.02 -0.01 -0.01 | 0.04 0.05 | -1.28 -1.29", "Sr1 | -2.75 0.01 1.95 | 0.00 0.00 -0.01 | 0.01 0.00 | 1.64 1.64", "Sr2 | 0.04 -2.78 1.94 | -0.01 0.01 -0.01 | 0.01 0.00 | 1.64 1.64", "Sr3 | -2.73 0.00 -2.00 | 0.00 0.00 0.01 | 0.01 0.00 | 1.64 1.64", "Sr4 | 0.03 2.78 1.94 | 0.00 0.00 0.00 | 0.01 0.00 | 1.64 1.64", "Sr5 | 2.80 0.00 1.93 | 0.00 0.00 0.00 | 0.01 0.00 | 1.64 1.64", "Sr6 | 0.03 2.77 -1.99 | 0.01 -0.01 0.00 | 0.01 0.00 | 1.64 1.64", "Sr7 | 0.03 -2.76 -2.00 | -0.01 0.01 0.00 | 0.01 0.00 | 1.64 1.64", "Ti1 | 2.77 2.75 -0.05 | -0.01 -0.04 0.01 | 0.00 -0.01 | 2.40 2.37", "Ti2 | -2.75 2.81 -0.04 | 0.04 -0.04 0.01 | 0.02 0.01 | 2.40 2.39", "Ti3 | 2.83 -2.77 -0.04 | -0.05 0.03 -0.01 | 0.01 0.01 | 2.40 2.39", "O7 | 4.18 -4.06 0.07 | 0.01 -0.02 0.02 | 0.00 0.00 | -1.34 -1.36", "O8 | 4.06 4.19 -0.04 | 0.03 0.03 -0.01 | 0.00 0.00 | -1.35 -1.36", "O9 | -4.21 4.06 -0.03 | 0.02 0.04 -0.02 | 0.00 0.00 | -1.35 -1.36"]}, "curves_in_HSE06": {"columns": "x | Q in u½Å | the cell's energy in eV above its own minimum, of Os_Ti(0) | of Os_Ti(-1). Brackets mark a point that the curve leaves out, as one charge's electrons are changing their state there or before it, and a dash one that wasn't obtained.", "points": ["-2.36 | -3.46 | 2.623 | –", "-1.77 | -2.60 | 1.419 | –", "-1.19 | -1.74 | 0.613 | –", "-0.58 | -0.85 | 0.143 | (0.866)", "0.00 | 0.00 | 0.000 | 0.392", "0.25 | 0.37 | 0.026 | 0.225", "0.50 | 0.73 | 0.103 | 0.102", "0.75 | 1.10 | 0.232 | 0.026", "1.00 | 1.47 | (0.409) | 0.000", "1.59 | 2.32 | (0.884) | 0.154", "2.14 | 3.13 | – | 0.628", "2.66 | 3.89 | – | 1.421", "3.18 | 4.66 | – | 2.660"]}, "host_crystal": {"primitive_cell_Å": ["-5.5178 0.0000 0.0000", "0.0000 -5.5178 0.0000", "2.7589 2.7589 3.9129"], "supercell_matrix": [[-2, 1, 0], [-1, -1, 1], [2, 1, 3]], "nearest_image_Å": 12.3, "means_over_directions_in_r²SCAN": {"optical_permittivity": 5.65, "static_permittivity": 335.0, "mean_longitudinal_optical_phonon_meV": 91}, "masses_of_one_band_and_valley_in_HSE06": {"electron": {"density_of_states": 1.0, "harmonic_mean": 0.59}, "hole": {"density_of_states": 3.2, "harmonic_mean": 1.2}}}, "notes_on_the_results": {"notes_with_values_in_HSE06_unless_they_name_another_method": ["In HSE06, DD-r²SCAN and r²SCAN the carrier changes its orbital on the defect between the minima. The curves keep to one orbital, so barriers beyond that change are less sure.", "In the search for starts, HSE06's perfect cell of this host gained energy by distorting, and a defect's two charges may take unequal parts of that gain."]}, "run_times": ["HSE06 relaxation and search for lower electronic states in our DFT code, 3 runs (130 atoms): 39 to 50 s each on one H100.", "HSE06 in our DFT code: both charges' relaxations, the points of both curves, and the searches for lower electronic states (130 atoms): 304 s on one H100.", "HSE06 relaxation of the perfect supercell, and band edges in the primitive cell, in our DFT code (130 atoms): 22 s on one H100.", "HSE06 electron–phonon couplings with the band edges in our DFT code (130 atoms): 163 s on one H100.", "DD-r²SCAN in our DFT code: both charges' relaxations, the points of both curves, and the searches for lower electronic states (130 atoms): 345 s on one H100.", "DD-r²SCAN relaxation of the perfect supercell, and band edges in the primitive cell, in our DFT code (130 atoms): 32 s on one H100.", "HISS in our DFT code: both charges' relaxations, the points of both curves, and the searches for lower electronic states (130 atoms): 434 s on one H100.", "HISS relaxation of the perfect supercell, and band edges in the primitive cell, in our DFT code (130 atoms): 38 s on one H100.", "r²SCAN in our DFT code: both charges' relaxations, the points of both curves, and the searches for lower electronic states (130 atoms): 1,035 s on 32 vCPUs (Intel Xeon 6975P-C).", "r²SCAN relaxation of the perfect supercell, and band edges in the primitive cell, in our DFT code (130 atoms): 18 s on 32 vCPUs (Intel Xeon)."]}